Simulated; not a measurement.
{"formula": "CdP2", "space_group": "I4_122", "property": "second-order optical susceptibility", "method": {"name": "the symmetry of the structure as r²SCAN relaxed it, within 0.03 Å", "program": "dft", "known_error": "It is exact for that structure, but the relaxation can lose a weak distortion, and can't find one that the starting structure's symmetry forbids."}, "notes": ["It is zero at low frequency, since the point group allows only d₁₄ = −d₂₅, which Kleinman's symmetry forbids there. At higher frequencies d₁₄ needn't be zero."], "values": {"powder_d_pm_per_V": 0.0, "largest_d_with_pump_and_harmonic_polarised_alike_pm_per_V": 0.0}, "structure": {"cell": {"a": 7.75, "c": 4.481}, "sites": [["Cd", "4a", 0, 0, 0], ["P", "8f", 0.4234, 0.25, 0.125]], "relaxed_in": "r²SCAN", "starting_structure": "a calculated one from the Alexandria database"}, "ground_state": {"method": "r²SCAN", "program": "dft", "energy_above_hull_meV_per_atom": 20, "magnetic_order": "none"}, "notes_on_the_results": {"notes": ["The remaining notes are on the crystal's structure and ground state.", "The crystal lies 20 meV per atom above another structure of this formula, one from the Materials Project in space group P4_12_12.", "At its size, the gap in r²SCAN is typically 20 to 40% too narrow, by our tests, and can be under half the real one."]}}